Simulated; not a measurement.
{"formula": "C20H12N2O2", "space_group": "P-1", "property": "electric field gradients and quadrupole couplings", "method": {"name": "r²SCAN+rVV10", "program": "dft", "known_error": "In our tests on 74 crystals, 83 quadrupole couplings of various elements lay typically 10% from the measured ones, and within 25% four times in five, though small ones can be far off."}, "notes": ["The gradients are for atoms at rest. Vzz is the tensor's principal value of largest size. A coupling is the size of eQVzz/h, for the isotope's tabulated quadrupole moment Q (Stone, IAEA, INDC(NDS)-0833, 2021). A site's number counts its element's sites in the structure's order.", "Our tests had no ²H, and no ¹⁴N in a molecule. Where water or a CH₃, NH₃ or NH₄ group turns, a measured coupling is an average, and can be far smaller."], "caution": "The crystal's structure or ground state is in some doubt; see the notes after the results.", "values": {"sites": {"C1": {"Vzz_1e21_V_per_m2": 2.11, "asymmetry": 0.26}, "C2": {"Vzz_1e21_V_per_m2": 4.0, "asymmetry": 0.33}, "C3": {"Vzz_1e21_V_per_m2": 3.23, "asymmetry": 0.19}, "C4": {"Vzz_1e21_V_per_m2": 1.6, "asymmetry": 0.34}, "C5": {"Vzz_1e21_V_per_m2": -2.6, "asymmetry": 0.4}, "C6": {"Vzz_1e21_V_per_m2": 2.42, "asymmetry": 0.17}, "C7": {"Vzz_1e21_V_per_m2": 2.4, "asymmetry": 0.23}, "C8": {"Vzz_1e21_V_per_m2": -2.83, "asymmetry": 0.66}, "C9": {"Vzz_1e21_V_per_m2": 3.17, "asymmetry": 0.19}, "C10": {"Vzz_1e21_V_per_m2": 2.11, "asymmetry": 0.44}, "H1": {"Vzz_1e21_V_per_m2": 2.9, "asymmetry": 0.03, "isotope": "2H", "quadrupole_coupling_size_MHz": 0.2, "highest_NQR_line_MHz": 0.152}, "H2": {"Vzz_1e21_V_per_m2": 2.93, "asymmetry": 0.08, "isotope": "2H", "quadrupole_coupling_size_MHz": 0.203, "highest_NQR_line_MHz": 0.156}, "H3": {"Vzz_1e21_V_per_m2": 2.91, "asymmetry": 0.06, "isotope": "2H", "quadrupole_coupling_size_MHz": 0.201, "highest_NQR_line_MHz": 0.154}, "H4": {"Vzz_1e21_V_per_m2": 3.04, "asymmetry": 0.22, "isotope": "2H", "quadrupole_coupling_size_MHz": 0.21, "highest_NQR_line_MHz": 0.169}, "H5": {"Vzz_1e21_V_per_m2": 2.85, "asymmetry": 0.08, "isotope": "2H", "quadrupole_coupling_size_MHz": 0.197, "highest_NQR_line_MHz": 0.152}, "H6": {"Vzz_1e21_V_per_m2": 2.89, "asymmetry": 0.06, "isotope": "2H", "quadrupole_coupling_size_MHz": 0.2, "highest_NQR_line_MHz": 0.153}, "O": {"Vzz_1e21_V_per_m2": -15.5, "asymmetry": 0.22, "isotope": "17O", "quadrupole_coupling_size_MHz": 9.62, "highest_NQR_line_MHz": 2.86}, "N": {"Vzz_1e21_V_per_m2": -6.4, "asymmetry": 0.37, "Vzz_axis": "at 87° to the line to its nearest atom, an H", "isotope": "14N", "quadrupole_coupling_size_MHz": 3.16, "highest_NQR_line_MHz": 2.67}}}, "structure": {"cell": {"a": 3.734, "b": 6.387, "c": 14.621, "alpha": 101.7, "beta": 97.39, "gamma": 100.35}, "sites": [["C", "2i", 0.0203, 0.1747, 0.0773], ["C", "2i", 0.0382, 0.3565, 0.1579], ["C", "2i", 0.1355, 0.5363, 0.6839], ["C", "2i", 0.1241, 0.6999, 0.7631], ["C", "2i", 0.1367, 0.0428, 0.9192], ["C", "2i", 0.1525, 0.214, 0.9964], ["C", "2i", 0.2822, 0.5879, 0.6078], ["C", "2i", 0.2715, 0.9205, 0.7642], ["C", "2i", 0.4191, 0.8083, 0.6085], ["C", "2i", 0.4159, 0.9727, 0.6853], ["H", "2i", -0.0278, 0.6319, 0.3145], ["H", "2i", 0.2897, 0.4602, 0.5472], ["H", "2i", 0.2631, 0.381, 0.9939], ["H", "2i", 0.4082, 0.2375, 0.8423], ["H", "2i", 0.4734, 0.8569, 0.3123], ["H", "2i", 0.4655, 0.1503, 0.4516], ["O", "2i", 0.1823, 0.5483, 0.1582], ["N", "2i", 0.2716, 0.0826, 0.8404]], "relaxed_in": "r²SCAN+rVV10", "starting_structure": "a measured one from the Crystallography Open Database"}, "ground_state": {"method": "r²SCAN+rVV10", "program": "dft", "energy_above_hull_meV_per_atom": 168, "magnetic_order": "none"}, "notes_on_the_results": {"notes": ["By Löwdin's projections, N's p orbital along the axis of Vzz holds 1.54 electrons, and the two across it 1.24 each on average. These counts move charge from anions to cations, so they compare only between sites with like neighbours, and to about 0.03 electron. In our tests such counts followed large changes of a gradient, but not always those of about 10%.", "The remaining notes are on the crystal's structure and ground state.", "In our tests on crystals of molecules, so narrow a gap in r²SCAN+rVV10 was typically 25 to 40% narrower than HSE06's, which may itself be too narrow."]}, "run_times": {"this_property": ["r²SCAN+rVV10 single point with electric field gradients (36 atoms, 140 k-points): 16 s on 16 vCPUs (AMD EPYC).", "r²SCAN+rVV10 single point (36 atoms, 140 k-points): 21 s on 16 vCPUs (AMD EPYC).", "Together these used 9.9 vCPU-minutes."]}}